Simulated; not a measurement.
{"formula": "NaTl2InCl4", "space_group": "P2/m", "property": "orbital make-up of the electronic states", "method": {"name": "r²SCAN+rVV10, with Löwdin's projections of the states", "program": "our DFT code", "known_error": "In our tests on 61 crystals, our DFT code and VASP agreed within 0.05 eV on a centre and 1 point on a share nine times in ten, but another choice of orbitals often changes a share by 10 to 60% of itself, and typically moves a centre by 0.1 eV, or by 0.3 for an early metal's d and 0.7 for a metal's p."}, "notes": ["Our DFT code projects the states on free atoms' orbitals, made orthogonal by Löwdin's method, and our own script averages over energy, so counts and shares are approximate.", "A shell's centre is the mean energy of the middle 80% of its filled states, over all its element's atoms, and its marks are the means around their 10% and 90% points. Its count includes its share of the bonds, so a formally empty shell has one too.", "Energies are from the valence-band top, and states are counted down to −17 eV. A shell may have gaps between its marks, so its centre is a mean and needn't be a level. Weight in a distant band can pull a mark far out, and the centre too.", "The shares of the highest filled and the lowest empty state are means over any states that are degenerate with them. Those within 0.3 eV can differ, since a flatter band nearby can outweigh that state.", "The rest of the states lies in shells that aren't named, such as most elements' outer s, or in no orbital, as between the atoms. Most metals' empty p shells aren't projected on, so their neighbours' counts and shares take in part of that weight.", "These states are calculated without spin–orbit coupling, which would split In 5p and Tl 6p.", "The remaining notes are on the crystal's structure and ground state.", "Without spin–orbit coupling, the gap in r²SCAN+rVV10 of a halide of Tl or Pb is typically about 10% too narrow.", "With spin–orbit coupling a gap in r²SCAN+rVV10 is usually too narrow, so it needn't be nearer the real one than the gap without."], "values": {"filled_shells": {"Tl 6s": {"electrons_per_atom": 1.9, "centre_eV": -4.79, "lower_mark_eV": -6.1, "upper_mark_eV": -1.9}, "Tl 6p": {"electrons_per_atom": 0.8, "centre_eV": null, "lower_mark_eV": null, "upper_mark_eV": -2.7}, "In 5s": {"electrons_per_atom": 1.9, "centre_eV": -2.65, "lower_mark_eV": -5.4, "upper_mark_eV": -0.6}, "In 5p": {"electrons_per_atom": 0.8, "centre_eV": null, "lower_mark_eV": null, "upper_mark_eV": -2.6}, "Cl 3p": {"electrons_per_atom": 5.5, "centre_eV": -3.43, "lower_mark_eV": -4.9, "upper_mark_eV": -2.2}}, "shares_within_0.3_eV_of_the_valence_band_top_percent": {"Cl 3p": 45, "In 5s": 37, "Tl 6s": 13, "Tl 6p": 2, "In 5p": 1, "the rest": 2}, "shares_within_0.3_eV_of_the_conduction_band_bottom_percent": {"Tl 6p": 60, "In 5p": 19, "Cl 3p": 9, "Tl 6s": 1, "the rest": 11}, "shares_of_the_highest_filled_state_percent": {"Cl 3p": 48, "In 5s": 35, "Tl 6s": 15, "the rest": 1}, "shares_of_the_lowest_empty_state_percent": {"Tl 6p": 65, "In 5p": 14, "Cl 3p": 10, "the rest": 11}}, "structure": {"cell": {"a": 7.559, "b": 4.283, "c": 7.656, "beta": 108.43}, "sites": [["Na", "1a", 0, 0, 0], ["Tl", "1e", 0.5, 0.5, 0], ["Tl", "1g", 0.5, 0, 0.5], ["In", "1f", 0, 0.5, 0.5], ["Cl", "2m", 0.2305, 0, 0.7651], ["Cl", "2n", 0.2228, 0.5, 0.2248]], "relaxed_in": "r²SCAN+rVV10", "starting_structure": "a calculated one from the Alexandria database"}, "ground_state": {"method": "r²SCAN+rVV10", "program": "our DFT code", "energy_above_hull_meV_per_atom": 76, "magnetic_order": "none"}, "notes_on_the_results": {"notes": ["Part of Tl 6p lies far down, among the s bands, which pull its lower mark down to −15.6 eV, and can pull its centre too, which comes out at −5.85 eV, so neither is given as a value.", "Part of In 5p lies far down, among the s bands, which pull its lower mark down to −15.7 eV, and can pull its centre too, which comes out at −5.92 eV, so neither is given as a value."]}, "run_times": {"this_property": ["Our DFT code, r²SCAN+rVV10 single point with density of states (8 atoms, 96 k-points, 832-point k-mesh for the density of states): 33 s on 16 vCPUs (Intel Xeon)."]}}